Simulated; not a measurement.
{"what": "Modifying a surface, as before an etch: Br replaced by F, on Si(100)-(2×1), with one Br on each dimer atom", "coverage": "6 exchanges in the cell, which is 5.1 per nm², or 3/4 for each (1×1) cell of the unreconstructed face", "series": "The coverage changes, through 1, 2, 4, 6 and 8 in the cell.", "method": "Plane-wave PAW DFT in our DFT code, with a smooth cutoff centred on 570 eV, a Γ-centred 3×3 mesh, a dipole correction, and Gaussian smearing of 0.02 eV, extrapolated to zero. Slabs and gases were relaxed in r²SCAN+rVV10. RPBE, rev-vdW-DF2 and HSE06 are single points on the r²SCAN+rVV10 structures and lattice, and of those only rev-vdW-DF2 has dispersion. The cell keeps the untreated lattice, so a modified layer can be strained. Energies have no zero-point, thermal or spin–orbit terms, and none is a barrier. Each slab's energy had a search for lower electronic states, spin-polarised ones included (a lighter one in HSE06). Each gas is the lowest of a few shapes, in each functional's own lowest spin, which needn't be the measured ground state.", "starting_surface": "Br₈H₁₆Si₅₆, over 118.2 Å². The slab was cut from the bulk crystal, with 7 atomic layers and an H-capped back. The lowest 2 layers and their H are held.", "search": "Basin hopping with short anneals, on the learned potentials PET-MAD-XS and PET-MAD-S (1.6), which have no spin, tried 6,584 structures, with the added atoms on the surface, in its bonds and beneath it. The lowest structures at a lower coverage (repeated at other sites) were also tried here, first on a learned potential. The surface's own atoms could move, but none was added or lost beyond the exchange, which fixes only the net composition. A structure didn't count if a molecule had come off, if two like added atoms had bonded, if one lay among the held atoms, or if it stood over 6 Å above the starting top. DFT calculated 17 of them and relaxed 5, with PET-MAD-S choosing the optimiser's steps. The lowest in this cell needn't be the real surface's form, nor one that it can reach.", "known_errors": "This kind's check against measurements passed for structures, and missed for energies and levels. In r²SCAN+rVV10, 25 bond lengths of adatoms on metals, Si and Ge were off by a mean 1.3% (0.03 Å), and the commonest site was right in all 30 layers, though for I on Ni(100) the lowest structure was a rebuilt one, and not the measured overlayer. It overbound H, O, Cl and I on metals by a mean 12% of the bond to the free atom (0.41 eV in 14 cases, against a mark of 8%), and by 28% in the four with a halogen. On those 14, rev-vdW-DF2 erred by 12% and RPBE by 5%. They take the lowest calculated coverage, which can be below the measured one. In r²SCAN+rVV10, eight changes of a work function, ionisation energy or electron affinity were off by a mean 38% (0.51 eV, against a mark of 25%), and 11 of 12 measured signs were right. The largest error was 87% (2.6 eV), for O on diamond, where the search found a rebuilt layer that the real surface needn't have. No binding energy was checked on a semiconductor. Against nine measured enthalpies of reactions among main-group gases, the bare electronic energies were off by a mean 2% (0.16 eV) in r²SCAN+rVV10, 8% in RPBE, 5% in rev-vdW-DF2 and 2% in HSE06. Against four of tungsten's fluorides, which also lack spin–orbit coupling, r²SCAN+rVV10 overbound by a mean 7% (0.9 eV). Removal energies haven't been checked against measurements, and aren't etch rates. They can jump by several eV between coverages, with how well the hole heals. Of about 1,600 whose remaining atoms another calculation also reached, a fifth were over 10% lower with the rest in its lowest known form. RPBE's removal energies can be far below the others'. In one test each on Si, TiN and HfO₂, relaxing the slabs in RPBE at its own volume raised them by 1, 5 and 19% (up to 0.65 eV), which closed under a fifth of that difference. A second search, twice as hard and from another seed, ended over 0.05 eV a cell above or below the first in 3 of 78 plain overlayers, and in 33 of 76 rebuilt layers. Those 33 differed by a median 3% of the mean reaction energy (0.04 eV), and four by over 10%. On the same structures and one k-point, VASP differed from our DFT code by a mean 0.7% in both 173 reaction energies (0.01 eV) and 100 removal energies (0.03 eV).", "lowest_structure_in_r²SCAN+rVV10": "The added atoms lie on the surface, and break none of its back bonds.", "reaction_energies_eV (negative is downhill)": [{"reaction": "Br(surface) + HF(g) → F(surface) + HBr(g)", "mean_from_the_starting_surface": {"r²SCAN+rVV10": -0.13, "RPBE": -0.28, "rev-vdW-DF2": -0.1, "HSE06": -0.18}, "methods_on_its_sign": "they agree", "mean_from_4_to_6_in_the_cell": {"r²SCAN+rVV10": -0.08, "RPBE": -0.16, "rev-vdW-DF2": -0.05, "HSE06": -0.12}}, {"reaction": "Br(surface) + 1/2 F₂(g) → F(surface) + 1/2 Br₂(g)", "mean_from_the_starting_surface": {"r²SCAN+rVV10": -2.42, "RPBE": -2.5, "rev-vdW-DF2": -2.36, "HSE06": -2.54}, "methods_on_its_sign": "they agree"}], "taking_off_an_atom": {"about": "The energy to take one atom of the surface into the gas, alone or with ligands from within 5 Å. PET-MAD-S ranked up to 12 unlike atoms that have enough within that reach, mostly with only their own and the nearest others, and DFT relaxed what the easiest of those left behind. That had no further search, so each value is an upper bound on its reaction's energy in this cell. A lone atom was taken from a modified site. Bonds and moves are net changes, since a like atom can drop into the hole. Only these products were tried.", "from_this_surface": [{"leaves_as": "SiF(g)", "its_unpaired_electrons_in_r²SCAN+rVV10": 1, "energy_eV": {"r²SCAN+rVV10": 6.06, "RPBE": 5.11, "rev-vdW-DF2": 5.53, "HSE06": 5.95}, "methods_on_the_sign": "they agree", "bonds_cut": {"Si–Si": 3}, "its_ligands": "It had 1 of its 1 ligand already.", "atoms_tried": 5, "largest_move_of_the_rest_Å": 0.93}, {"leaves_as": "SiF₂(g)", "its_unpaired_electrons_in_r²SCAN+rVV10": 0, "energy_eV": {"r²SCAN+rVV10": 4.92, "RPBE": 3.97, "rev-vdW-DF2": 4.13, "HSE06": 4.7}, "methods_on_the_sign": "they agree", "bonds_cut": {"Si–Si": 3, "Si–Br": 1, "Si–F": 2}, "net_bonds_gained_by_the_rest": {"Si–Br": 1}, "its_ligands": "It had none of its 2 ligands, and took 2 from other atoms.", "atoms_tried": 5, "largest_move_of_the_rest_Å": 2.07}, {"leaves_as": "SiF₄(g)", "its_unpaired_electrons_in_r²SCAN+rVV10": 0, "energy_eV": {"r²SCAN+rVV10": 4.53, "RPBE": 3.77, "rev-vdW-DF2": 4.22, "HSE06": 4.44}, "methods_on_the_sign": "they agree", "bonds_cut": {"Si–Si": 3, "Si–F": 3}, "its_ligands": "It had 1 of its 4 ligands, and took 3 from other atoms.", "atoms_tried": 2, "largest_move_of_the_rest_Å": 0.27}], "from_the_starting_surface": [{"leaves_as": "SiBr(g)", "its_unpaired_electrons_in_r²SCAN+rVV10": 1, "energy_eV": {"r²SCAN+rVV10": 6.14, "RPBE": 4.78, "rev-vdW-DF2": 5.68, "HSE06": 5.77}, "methods_on_the_sign": "they agree", "bonds_cut": {"Si–Si": 3}, "its_ligands": "It had 1 of its 1 ligand already.", "atoms_tried": 2, "largest_move_of_the_rest_Å": 1.47}]}, "the_modified_layer": {"about": "All in r²SCAN+rVV10, as means over each group. For the surface's own atoms, two numbers are the values before and after the modification. Bonds are judged by distance. A back bond joins two of the starting surface's atoms, other than H and terminal groups, and counts as broken once it's 25% longer or another atom has gone into it. ICOHP (more negative for a stronger covalent bond, and not a bond energy) and the bond order ICOBI come from our DFT code's own, still provisional projection, and compare only between bonds of the same elements. Bader's charges are left out where their basins are in doubt. Löwdin's depend on the projection, and show only trends.", "added_atoms": [{"atoms": "6 F, bonded to 1 Si", "height_over_those_Å": 1.5, "Bader_charge_e": -0.87, "Löwdin_charge_e": -0.46, "F–Si": {"length_Å": 1.601, "ICOHP_eV": -8.15, "ICOBI": 0.67}}], "lowest_and_highest_added_atom_over_the_starting_top_Å": [-0.6, -0.59], "mean_distance_to_the_nearest_like_added_atom_Å": {"F": 3.64}, "the_surface's_atoms": [{"atoms": "6 Si, bonded to 1 F of the added atoms", "rise_Å": 0.0, "Bader_charge_e": [0.64, 0.9], "change_of_Löwdin_charge_e": 0.41, "back_bonds_an_atom": {"before": 3.0, "kept": 3.0}, "kept_back_bonds": {"to": "Si", "length_Å": [2.375, 2.378], "ICOHP_eV": [-5.28, -5.47], "ICOBI": [0.878, 0.877]}}], "broken_back_bonds_in_the_cell": 0}, "levels_eV": {"about": "The edges are the highest filled and lowest empty levels on the mesh, from the vacuum over the top face. The whole slab's are often states of its untreated back, so the upper half's take only levels with a third or more of their weight above about the starting slab's middle, and can jump by 1 eV or more as a level crosses that share. They are a thin slab's, which may be surface states, and aren't the bulk's ionisation energy or electron affinity.", "edges": {"r²SCAN+rVV10": {"before": {"whole_slab": [-5.92, -4.67], "upper_half": [-5.92, -4.67]}, "after": {"whole_slab": [-6.45, -5.21], "upper_half": [-6.45, -5.21]}}, "HSE06": {"before": {"whole_slab": [-6.23, -4.54], "upper_half": [-6.23, -4.54]}, "after": {"whole_slab": [-6.81, -5.12], "upper_half": [-6.81, -5.12]}}}, "rise_of_the_vacuum_level_over_the_held_atoms'_potential": {"r²SCAN+rVV10": 0.5, "RPBE": 0.53, "rev-vdW-DF2": 0.52, "HSE06": 0.54}}, "other_structures": {"others_that_r²SCAN+rVV10_relaxed_to_within_0.01_to_0.2_eV_a_cell": 1}, "structure": {"about": "Relaxed in r²SCAN+rVV10, in Cartesian Å, and without its 56 deepest atoms.", "cell": [[10.872, 0.0, 0.0], [0.0, 10.872, 0.0], [0.0, 0.0, 31.0]], "added": ["F 5.30 2.86 12.44", "F 10.73 8.29 12.44", "F 8.04 5.55 12.44", "F 2.60 0.12 12.44", "F 5.54 8.05 12.44", "F 0.10 2.62 12.44"], "others": ["Br 8.08 0.08 12.99", "Br 2.64 5.52 12.99", "Si 7.65 5.94 10.94", "Si 2.21 0.51 10.94", "Si 5.93 7.66 10.94", "Si 0.50 2.22 10.94", "Si 4.92 3.24 10.93", "Si 10.36 8.67 10.93", "Si 3.21 4.95 10.92", "Si 8.64 10.38 10.92", "Si 4.01 1.42 9.73", "Si 9.45 6.86 9.73", "Si 6.73 4.14 9.73", "Si 1.30 9.58 9.73", "Si 6.85 9.45 9.72", "Si 9.57 1.31 9.72", "Si 1.41 4.02 9.72", "Si 4.14 6.74 9.72"]}, "beyond_DFT": {"method": "The RPA is exact exchange and the random-phase approximation's correlation on PBEsol's orbitals, in our DFT code, as single points without spin on the r²SCAN+rVV10 structures, and rSE adds renormalised single excitations. The slabs have one shifted k-point, or 2×2 where that needed a large correction, and 10 Å or more of vacuum, and the response a cutoff of 200 eV, with our DFT code's own corrections for the mesh and that cutoff. A 2×2 mesh moved three such energies by at most 2%, and six with large corrections by 1 to 22% (about 0.02 eV at most). 400 eV moved three on Si(100) by about 1%. These values haven't been checked against measurements.", "k_mesh": "1×1", "reaction": "Br(surface) + HF(g) → F(surface) + HBr(g)", "mean_from_the_starting_surface_eV": {"RPA": -0.08, "RPA+rSE": -0.19}}, "run_times": ["r²SCAN+rVV10 relaxation of the starting surface in our DFT code, with other functionals' single points (80 atoms): 328 s on 16 vCPUs (AMD EPYC).", "r²SCAN+rVV10 relaxations of a gas in our DFT code, with other functionals' single points, 8 runs (2 to 5 atoms): 69 to 1,851 s each on 8 vCPUs (AMD EPYC).", "relaxations with the treatment undone, on the learned potential PET-MAD-S (1.6): 192 s on 16 vCPUs (Intel Xeon).", "r²SCAN+rVV10 relaxations of the surfaces that products leave behind, in our DFT code, with other functionals' single points, 4 runs (75 to 78 atoms): 2,481 to 12,393 s each on 16 vCPUs (Intel Xeon).", "HSE06 single points in our DFT code, from r²SCAN+rVV10's states, 3 runs (78 to 80 atoms): 43 to 116 s each on one H100.", "basin hopping on the learned potentials PET-MAD-XS and PET-MAD-S (1.6), 2 runs (80 atoms): 753 to 866 s each on 16 vCPUs (AMD EPYC).", "r²SCAN+rVV10 relaxations of a coverage's candidates in our DFT code, with other functionals' single points, 2 runs (80 atoms): 313 to 1,320 s each on 16 vCPUs (AMD EPYC, Intel Xeon).", "relaxations with a learned potential, and not DFT, 2 runs (80 atoms): 1 s each on one shared H100.", "the RPA on PBEsol's orbitals, in our DFT code, 2 runs (80 atoms): 35 to 47 s each on one H100.", "the RPA on PBEsol's orbitals, in our DFT code, 2 runs (2 atoms): 10 to 13 s each on one H200."]}